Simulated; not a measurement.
{"formula": "Bi6MoO12", "space_group": "R-3", "property": "lattice thermal conductivity", "of": {"temperature_K": 300}, "method": {"name": "harmonic phonons by finite displacements in r²SCAN", "program": "Our DFT code for the forces and phonopy 4.13 for the interpolation, with our own scripts for the force constants and sums", "known_error": "In our tests of r²SCAN, 11 of 136 crystals with a measured structure had an imaginary mode, and in 7 crystals whose lowest mode was at 20i to 73i cm⁻¹, VASP's lay within 9 cm⁻¹ of it."}, "notes": ["Wavevectors q are in the reciprocal axes of the conventional cell.", "The vibrations are calculated without spin–orbit coupling, which can shift them with such heavy atoms.", "The remaining notes are on the crystal's structure and ground state.", "With spin–orbit coupling a gap in r²SCAN is usually too narrow, so it needn't be nearer the real one than the gap without."], "caution": "Some of these results are doubtful; see the notes after them.", "structure": {"cell": {"a": 10.407, "c": 9.354}, "sites": [["Bi", "18f", 0.0472, 0.2387, 0.6599], ["Mo", "3a", 0, 0, 0], ["O", "18f", 0.0412, 0.1694, 0.8837], ["O", "18f", 0.0397, 0.2001, 0.3861]], "relaxed_in": "r²SCAN", "starting_structure": "a calculated one from the Alexandria database"}, "values": {"conductivity_W_per_m_K": null}, "ground_state": {"method": "r²SCAN", "program": "our DFT code", "energy_above_hull_meV_per_atom": 31, "magnetic_order": "none"}, "notes_on_the_results": {"notes": ["No conductivity was calculated, since the Boltzmann equation needs every phonon to be real.", "There are imaginary modes at 1 of the 4 wavevectors that were calculated. The lowest calculated mode is 26i cm⁻¹ at q = (1/2, 0, 1/2). It has 56% of its kinetic energy on O and 42% on Bi. O moves furthest. So the crystal would distort at 0 K, unless zero-point motion prevents it. Heat can make such a structure stable, which harmonic phonons can't show.", "The remaining notes are on the crystal's structure and ground state.", "Without spin–orbit coupling, a wide gap in r²SCAN of an oxide of Bi is typically within about 10% of the measured edge of absorption."]}, "run_times": {"this_property": ["Our DFT code, r²SCAN single point (19 atoms, 128 k-points): 27 s on 4 vCPUs (AMD EPYC).", "Our DFT code, r²SCAN single point, 91 runs: from 19 s (19 atoms, 128 k-points) to 70 s (38 atoms, 64 k-points) on 16 vCPUs (AMD EPYC), summing to 74 min.", "Our DFT code, r²SCAN DFPT permittivity and Born charges with their ground state (19 atoms, 4×4×4 k-mesh, further k-points of its own for the field's response): 29 s on 16 vCPUs (AMD EPYC).", "phonopy, phonon spectrum and thermal properties from given force constants (19 atoms): 8 s on 4 vCPUs (Intel Xeon).", "phonopy, phonon density of states from given force constants (19 atoms): 2 s on 4 vCPUs (Intel Xeon).", "Together these used 20 vCPU-hours."]}}